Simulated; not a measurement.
{"formula": "BaAgPdF6", "space_group": "P1", "property": "altermagnetism and spin splitting", "method": {"name": "r²SCAN", "program": "dft", "known_error": "Its classing of a given order agreed with a second analysis for all 137 antiferromagnets in our tests, so it is as sure as the calculated order and structure."}, "notes": ["The remaining notes are on the crystal's structure and ground state.", "r²SCAN can choose the wrong magnetic order, or give one to a crystal that really has none."], "caution": "The crystal's structure or ground state is in some doubt; see the notes after the results.", "values": {"is_altermagnet": false, "largest_spin_moment_within_a_sphere_μB": 0.6}, "structure": {"cell": {"a": 4.39, "b": 5.641, "c": 5.853, "alpha": 62.23, "beta": 89.82, "gamma": 90.1}, "sites": [["Ag", "1a", 0, 0, 0], ["Ba", "1a", 0.4363, 0.3428, 0.3136], ["Pd", "1a", 0.7182, 0.6737, 0.6563], ["F", "1a", 0.4748, 0.8888, 0.2895], ["F", "1a", 0.4758, 0.7973, 0.8618], ["F", "1a", 0.4789, 0.3432, 0.7719], ["F", "1a", 0.9472, 0.0093, 0.5568], ["F", "1a", 0.9498, 0.5609, 0.4343], ["F", "1a", 0.9467, 0.4179, 0.0245]], "relaxed_in": "r²SCAN", "starting_structure": "a calculated one from the Alexandria database"}, "ground_state": {"method": "r²SCAN", "program": "dft", "energy_above_hull_meV_per_atom": 20, "magnetic_order": "antiferromagnetic"}, "notes_on_the_results": {"notes": ["In the calculated order, spins are parallel out to 5.64 Å, and opposed in all of the Pd–Pd pairs at 5.85 Å and in all at 5.94 Å. The real crystal's pattern can be another.", "It isn't an altermagnet, since a translation takes one spin's atoms to the other's, which makes the two spins' bands the same at every k-point. None of the orders that were searched is one.", "The remaining notes are on the crystal's structure and ground state.", "Without a U, the gap in r²SCAN of a compound with moments on an open d shell can be several times too narrow."]}}